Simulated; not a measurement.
{"formula": "MnPd5In2", "space_group": "Fmmm", "property": "altermagnetism and spin splitting", "method": {"name": "r²SCAN", "program": "dft", "known_error": "Its classing of a given order agreed with a second analysis for all 137 antiferromagnets in our tests, so it is as sure as the calculated order and structure."}, "notes": ["In the calculated order, spins are opposed in all of the Mn–Mn pairs at 4.75 Å and in none at 5.99 Å. The real crystal's pattern can be another.", "The remaining notes are on the crystal's structure and ground state.", "r²SCAN can give a metal moments that are too large, or that the real one lacks, and can choose the wrong order."], "structure": {"cell": {"a": 5.99, "b": 7.365, "c": 11.712}, "sites": [["Mn", "4a", 0, 0, 0], ["Pd", "4b", 0, 0, 0.5], ["Pd", "16j", 0.25, 0.25, 0.1228], ["In", "8i", 0, 0, 0.2567]], "relaxed_in": "r²SCAN", "starting_structure": "a calculated one from the Alexandria database"}, "values": {"is_altermagnet": false, "largest_spin_moment_within_a_sphere_μB": 4.29}, "ground_state": {"method": "r²SCAN", "program": "dft", "energy_above_hull_meV_per_atom": 74, "magnetic_order": "antiferromagnetic"}, "notes_on_the_results": {"notes": ["It isn't an altermagnet, since a translation takes one spin's atoms to the other's, which makes the two spins' bands the same at every k-point. None of the orders that were searched is one.", "The remaining notes are on the crystal's structure and ground state.", "The crystal's relaxation began in space group I4/mmm with 8 atoms in the primitive cell, and didn't keep that symmetry."]}}